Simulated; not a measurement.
{"formula": "PtAu", "space_group": "P-3m1", "property": "vacancy", "of": {"defect": "Au vacancy", "charge": 0}, "method": {"name": "r²SCAN supercell, relaxed in a fixed cell", "program": "dft", "known_error": "In 25 pure metals the vacancy's energy was 0.3 eV from the measured one on average and up to 1.1 eV off; no alloy or metallic compound was checked, and of magnetic compounds only two oxides, whose O vacancies were 0.3 and 0.9 eV too high."}, "notes": ["It is in a supercell of 48 atoms that repeats every 9.7 Å.", "The values leave out spin–orbit coupling."], "caution": "Some of these results are doubtful; see the notes after them.", "structure": {"cell": {"a": 2.799, "c": 9.665}, "sites": [["Pt", "2d", "1/3", "2/3", 0.1214], ["Au", "2d", "1/3", "2/3", 0.6289]], "relaxed_in": "r²SCAN", "starting_structure": "a calculated one from the Alexandria database"}, "values": {"formation_energy_with_its_atom_put_in_its_element_eV": 0.47, "the_same_with_no_atom_moved_eV": 0.69, "element_as": "fcc Au (space group Fm-3m)", "change_of_net_moment_muB": 0.0}, "ground_state": {"method": "r²SCAN", "program": "dft", "energy_above_hull_meV_per_atom": 53, "magnetic_order": "none"}, "notes_on_the_results": {"notes": ["Relaxing moves the nearest atoms: 9 Au by 0.07 Å inwards on average; 3 Pt by 0.03 Å inwards on average.", "A learned potential (PET-OMat) gave DFT its first guess, and found no other low minimum by pushing the atoms around this vacancy.", "The crystal lies above a mixture that has elemental Au, so Au's chemical potential in it may be above the element's, which would raise the energy by as much.", "The remaining notes are on the crystal's structure and ground state.", "Another structure of this formula, one from the Materials Project in space group R-3m, lies 29 meV per atom below the crystal."]}, "run_times": {"this_property": ["The learned potential PET-OMat, relaxations of a supercell with a vacancy (47 atoms, 1 defect position): 34 s on 16 vCPUs (AMD EPYC).", "r²SCAN relaxation in a fixed cell, 2 runs (3×3×3 k-mesh): 1.8 min (48 atoms, 3 steps) and 3.6 min (47 atoms, 4 steps) on 16 vCPUs (AMD EPYC).", "r²SCAN single point, 4 runs (47 atoms): from 56 s (3×3×3 k-mesh) to 4.6 min (6×6×6 k-mesh) on 16 vCPUs (AMD EPYC), summing to 11 min.", "r²SCAN single point, 2 runs (4 atoms): 5 s (324 k-points) and 18 s (2,592 k-points) on 4 vCPUs (Intel Xeon).", "Together these used 4.7 vCPU-hours.", "Its runs, timed or not, include those on the perfect crystal, but not any shared ones behind its element's energy."]}}